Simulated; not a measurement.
{"series": "The residual resistivity of Ru (hcp) with Ge on sites of Ru", "what_changes": "their number", "about": "These values are gathered from the members' own records, and the series may have further members that aren't given here. A pair of members is compared in the methods that have both. The methods disagree on it if two put it in opposite orders, each by more than any stated margin, and it's otherwise too close to tell if one is within that margin. Signs are counted likewise. A percentage is null where the mean size is within the margin. Agreement between methods doesn't show that they're right.", "quantities": [{"quantity": "the residual resistivity, in µΩ·cm", "methods_and_checks": ["The Kubo–Greenwood formula on plane-wave DFT in VASP, with our own extrapolation from an added scattering rate η to none, in three random supercells of about 200 sites, with their atoms at rest after relaxations by a learned potential and then PBEsol. The cells' scatter leaves a value unsure by several per cent or more, in all the methods alike, so close members' order is unsure. We didn't calculate whether a crystal would hold so much disorder. We compared about 680 of our results with about 3 defects for each 100 sites, in PBEsol, with the dilute limit by another method and program, which they needn't match exactly. In hosts with ample carriers, about 530 defects with no spin gave a median of 0.99 times that limit, with four fifths between 0.78 and 1.22 times, and all between 0.3 and 2.5. Another 70 weak scatterers, whose limit is under 5 µΩ·cm, gave 0.8 to 2.3 times, and 34 that were run with spin 0.2 to 1.9. In semimetals and other hosts with few carriers, 46 gave 0.1 to 3.3 times. That leaves out the cases that we call unresolved and ten whose guests lay in another place, and no larger amount was compared. The functionals share these errors, so their spread is no bound on them. This method narrowly passed its lab check on crystals. r²SCAN (or PBEsol, for three with moments) was off by a factor of 1.32 on average, where our limit for passing is 1.35, against the measured residual resistivities of 21 crystals with 2 to 26% of vacancies or solutes. It gave 0.6 to 1.3 times the measured value, but 3.5 times for one nitride whose perfect crystal is unstable. It put in the right order all ten pairs that differ only in amount, and whose measured values differ by over 20%. None had interstitials or exchanged atoms, and none was of NiAl, TiN, Ru, Mo, Rh or Ir."], "members": [{"member": "3.1 for each 100 of all its sites", "r²SCAN": 23.6, "PBEsol": 23.7, "LDA": 23.3}, {"member": "6.2 for each 100 of all its sites", "r²SCAN": 50.4, "PBEsol": 50.5, "LDA": 49.8}, {"member": "12.0 for each 100 of all its sites", "r²SCAN": 78.3, "PBEsol": 77.4, "LDA": 76.6}], "agreement": {"margin": 2.0, "all methods": {"on_each_member's_sign": {"agree": 3, "disagree": 0}, "on_each_pair's_order": {"agree": 3, "disagree": 0}}, "PBEsol against r²SCAN": {"on_each_member's_sign": {"agree": 3, "disagree": 0}, "on_each_pair's_order": {"agree": 3, "disagree": 0}, "mean_difference": -0.233, "mean_absolute_difference_as_percent_of_the_mean_size": 0.7, "mean_absolute_difference_in_changes_between_members_as_percent_of_their_mean_size": 1.8}, "LDA against r²SCAN": {"on_each_member's_sign": {"agree": 3, "disagree": 0}, "on_each_pair's_order": {"agree": 3, "disagree": 0}, "mean_difference": -0.867, "mean_absolute_difference_as_percent_of_the_mean_size": 1.7, "mean_absolute_difference_in_changes_between_members_as_percent_of_their_mean_size": 2.6}}}]}